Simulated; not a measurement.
{"formula": "RuIn4", "space_group": "Im-3m", "property": "electric field gradients and quadrupole couplings", "method": {"name": "r²SCAN", "program": "dft", "known_error": "In our tests on 74 crystals, 83 quadrupole couplings of various elements lay typically 10% from the measured ones, and within 25% four times in five, though small ones can be far off."}, "notes": ["The gradients are for atoms at rest. Vzz is the tensor's principal value of largest size. A coupling is the size of eQVzz/h, for the isotope's tabulated quadrupole moment Q (Stone, IAEA, INDC(NDS)-0833, 2021).", "Spin–orbit coupling is left out, which can move the gradients at and beside In. In our tests it moved some heavy elements' by next to nothing, and Bi's in Bi₂Se₃ by over half."], "values": {"sites": {"Ru": {"Vzz_1e21_V_per_m2": 0.0}, "In": {"Vzz_1e21_V_per_m2": -25.4, "asymmetry": 0.0, "Vzz_axis": "along ⟨111⟩ (towards a neighbouring Ru)", "isotope": "115In", "quadrupole_coupling_size_MHz": 474, "highest_NQR_line_MHz": 78.9}}}, "structure": {"cell": {"a": 6.217}, "sites": [["Ru", "2a", 0, 0, 0], ["In", "8c", 0.25, 0.25, 0.25]], "relaxed_in": "r²SCAN", "starting_structure": "a calculated one from the Alexandria database"}, "ground_state": {"method": "r²SCAN", "program": "dft", "energy_above_hull_meV_per_atom": 71, "magnetic_order": "none"}, "notes_on_the_results": {"notes": ["Among the atoms of In, Vzz lies along 4 different directions.", "By Löwdin's projections, In's p orbital along the axis of Vzz holds 0.78 electrons, and the two across it 0.56 each on average. These counts move charge from anions to cations, so they compare only between sites with like neighbours, and to about 0.03 electron. In our tests such counts followed large changes of a gradient, but not always those of about 10%."]}, "run_times": {"this_property": ["r²SCAN single point with electric field gradients, 2 runs (5 atoms): 12 s (12×12×12 k-mesh) and 17 s (15×15×15 k-mesh) on 4 vCPUs (Intel Xeon).", "r²SCAN single point (5 atoms, 9×9×9 k-mesh): 8 s on 4 vCPUs (Intel Xeon).", "Together these used 2.5 vCPU-minutes."]}}